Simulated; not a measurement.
{"subject": "Diffusion of one Cr adatom at a B step (with a triangular microfacet) of Co(0001)", "series": ["Adatoms at a B step (with a triangular microfacet) of Co(0001), in which the adatom changes", "Cr adatoms at a B step (with a triangular microfacet) of metals' close-packed faces, in which the substrate's metal changes"], "substrate": "The cell has Co₁₀₈ and one adatom, in 7.55 × 17.90 Å at 90°, and is 24.6 Å high. It was cut from the hcp crystal (a = 2.516 Å in RPBE, and r²SCAN+rVV10's c/a of 1.626), with close-packed rows along x, and its lowest 54 atoms are held. The slab is the vicinal (1 0 -1 8) face, whose straight steps have no kinks and lie only four or five rows apart. In RPBE the slab's moments of over 0.3 μB are all parallel. The clean slab was relaxed in each semilocal method, also from one random shake, which found nothing lower by over 0.02 eV. No other reconstruction was tried, whatever the real face does.", "method": {"RPBE": "Plane-wave PAW in the DFT code, with a cutoff of 420 eV (the middle of a smooth one), 4 × 2 k-points shifted off Γ, Gaussian smearing of 0.15 eV extrapolated to zero, and a dipole correction. Spin is collinear, with a free moment. Each site and saddle is converged to 0.03 eV/Å on DFT's own forces, and each saddle's DFT curvature along its path is negative or nearly zero, unless a doubt says otherwise. Forces had an SCF tolerance of 1e-6 eV an atom, which is looser than the default. Each energy had the default, and the program's search for lower electronic states. In a magnetic slab that search keeps the order of the slab's moments.", "r²SCAN+rVV10": "Converged in the same way at its own lattice constant (-2.1%), with a cutoff of 510 eV. RPBE's points didn't give its barriers, so it had a search of its own, from those paths.", "search": "The learned potential PET-OMat-S v1.0.0, corrected to this case's 188 RPBE points, proposed the structures. From 16 unlike places it found 9 sites and traced 11 paths between sites, and 3 exchanges with one surface atom, of which DFT followed the lowest if it came within about 0.6 eV of the hops. Every energy here is DFT's, but which sites a saddle joins, and the stability of each point in other directions, rest on that corrected potential.", "left_out": "The energies have no zero-point or thermal part, and no spin–orbit coupling. The cell is neutral, and the surface has no defects but those named."}, "known_errors": ["Against 5 measured barriers along steps, r²SCAN+rVV10's median error is 35% (0.27 eV), and against 10 measured Ehrlich–Schwoebel barriers it is 0.15 eV (120% of their mean size), with 0.68 eV the worst. PBEsol's are 39% and 136%, and RPBE's 30% and 98%. Always guessing the median measured value would err by 18% and 0.05 eV (44%), so both miss our marks. It was noticed afterwards that one measured descent probably counts from a trap at the step's brink. Counted so, r²SCAN+rVV10's median error falls to 0.10 eV (85%), which still misses. Real steps have kinks, at which descent can be easier. On flat faces, mostly of metals, r²SCAN+rVV10's barriers have a median error of 26% against 87 measurements, which misses our mark of 20%.", "Against 26 measured adsorption energies of metal atoms, nearly all on metals, r²SCAN+rVV10's median error is 26% (0.53 eV; always guessing the measured median gives 15%), and it binds too strongly in 21. That misses our mark of 10%.", "A harder search from other starts, begun on another potential, was made for 7 random cases of this sort (1 slower one had not ended, and may do worse). It changed none of 27 barriers by over 0.03 eV, and 1 more had a value in only one of the searches. Rearranged structures are only met by chance, and it met one over 0.1 eV below the usual search's lowest in none of those cases.", "In 4 random cases at steps, one more layer with a finer k-mesh and more vacuum changed barriers by a mean of 0.02 eV (4% of their mean size) and at most 0.05 eV, and adsorption energies by a mean of 0.01 eV (1% or less of their mean size) and at most 0.01 eV. It changed one case's Ehrlich–Schwoebel barriers by more, from +0.09 to -0.06 eV by a hop, and from -0.07 to -0.16 by exchange. Wider terraces weren't tried. "], "meanings": "An adsorption energy is from the clean slab and the free atom, and is negative where the atom binds. The terrace's hop runs along the step, between the first and second rows behind the edge's own. A barrier for descending counts from the lowest site at the brink, or from the terrace's if the brink has none. An Ehrlich–Schwoebel barrier is the descent's saddle less that of the terrace's hop. In an exchange the adatom takes the place of an atom of the edge, and pushes it out to the step's foot. Exchange on the terrace and along the foot isn't covered, though on some (100) faces it is the terrace's easier move.", "doubts": ["Some of these results are doubtful; see the notes after them."], "energies_eV": {"barrier for hopping on the terrace": {"RPBE": 0.068, "r²SCAN+rVV10": 0.057}, "barrier for hopping along the step's foot": {"RPBE": 0.13}, "barrier for descending by exchange": {"RPBE": 0.369, "r²SCAN+rVV10": 0.204}, "Ehrlich–Schwoebel barrier, by exchange": {"RPBE": 0.338, "r²SCAN+rVV10": 0.205}, "energy at the step's foot, from the terrace": {"RPBE": -0.516}, "adsorption energy at the step's foot": {"RPBE": -2.898}}, "not_found": ["r²SCAN+rVV10 has no barrier for hopping along the step's foot, as its search was stopped before it had converged both the site and the saddle.", "r²SCAN+rVV10 has no barrier for descending by a hop, as its search was stopped before it had converged both the site and the saddle."], "rates_per_second": {"about": "At 25, 100, 250 and 400 °C, for crossing one copy of that saddle from the site that its barrier counts from, by transition-state theory with no tunnelling or recrossing. Every method takes RPBE's prefactors, which treat the adatom alone, on a held slab, as a quantum harmonic oscillator. The prefactors haven't been checked against measurements, and an error of 0.1 eV in a barrier changes a rate 49-fold at 25 °C and 5.6-fold at 400 °C.", "hopping on the terrace": {"prefactor": "1.8e12, 1.8e12, 1.8e12, 1.8e12 (from vibrations of 2.0, 2.1 and 4.8 THz at the site, and 2.2 and 5.0 THz across the saddle)", "RPBE": "1.3e11, 2.2e11, 4.0e11, 5.6e11", "r²SCAN+rVV10": "2.0e11, 3.1e11, 5.1e11, 6.7e11"}, "hopping along the step's foot": {"prefactor": "1.3e12, 1.3e12, 1.3e12, 1.3e12 (from vibrations of 1.7, 3.5 and 4.7 THz at the site, and 4.2 and 4.9 THz across the saddle)", "RPBE": "8.1e9, 2.3e10, 7.2e10, 1.4e11"}, "descending by a hop": {"prefactor": "1.5e12, 1.5e12, 1.5e12, 1.5e12 (from vibrations of 1.8, 2.2 and 4.8 THz at the site, and 2.7 and 4.6 THz across the saddle)", "RPBE": "3.2e4, 1.1e6, 6.5e7, 6.1e8"}, "descending by exchange": {"prefactor": "1.8e12, 1.8e12, 1.8e12, 1.8e12 (assumed to be that for hopping on the terrace, so these rates may be tenfold off or more)", "RPBE": "1.0e6, 1.9e7, 5.0e8, 3.1e9", "r²SCAN+rVV10": "6.4e8, 3.2e9, 2.0e10, 5.3e10"}}, "sites_and_saddles_in_RPBE": {"terrace site": {"nearest_neighbours_A": "2 Co at 2.46, 1 Co at 2.47", "distance_beyond_the_edge's_row_A": -3.58, "height_over_the_edge's_row_A": 2.05, "most_displaced_atom_of_the_slab": "Co, by 0.03 Å", "adatom's_Bader_charge_e": 0.5, "adatom's_Hirshfeld_moment_muB_along_the_top_layer's": -4.2, "change_in_the_work_function_eV": -0.48, "atoms_around_the_adatom_A": "Cr 0.00 0.00 0.00; Co 0.02 1.88 -1.58; Co -1.27 -0.26 -2.09; Co 1.30 -0.26 -2.09; Co 0.01 -2.36 -2.54; Co -2.49 1.84 -1.57; Co 2.52 1.84 -1.57; Co 0.01 0.91 -3.85"}, "saddle on the terrace": {"energy_over_the_terrace_site_eV": 0.068, "nearest_neighbours_A": "2 Co at 2.43, 1 Co at 2.74", "distance_beyond_the_edge's_row_A": -3.09, "height_over_the_edge's_row_A": 2.09, "most_displaced_atom_of_the_slab": "Co, by 0.07 Å", "adatom's_Bader_charge_e": 0.49, "adatom's_Hirshfeld_moment_muB_along_the_top_layer's": -4.29, "change_in_the_work_function_eV": -0.48, "adatom's_rough_share_of_the_motion_along_the_path": 0.98, "atoms_around_the_adatom_A": "Cr 0.00 0.00 0.00; Co -0.86 1.42 -1.76; Co 0.44 -0.73 -2.27; Co 1.66 1.36 -1.70; Co -2.07 -0.71 -2.20; Co 0.42 3.47 -1.33; Co 2.94 -0.71 -2.22; Co -0.83 -2.83 -2.72; Co -3.36 1.39 -1.75; Co -0.84 0.44 -4.01"}, "site at the brink": {"energy_over_the_terrace_site_eV": 0.038, "nearest_neighbours_A": "2 Co at 2.45, 1 Co at 2.54", "distance_beyond_the_edge's_row_A": -1.5, "height_over_the_edge's_row_A": 2.04, "most_displaced_atom_of_the_slab": "Co, by 0.04 Å", "adatom's_Bader_charge_e": 0.46, "adatom's_Hirshfeld_moment_muB_along_the_top_layer's": -4.25, "change_in_the_work_function_eV": -0.48, "atoms_around_the_adatom_A": "Cr 0.00 0.00 0.00; Co -1.29 -0.19 -2.07; Co 1.30 -0.19 -2.07; Co 0.01 1.92 -1.66; Co 0.00 -2.27 -2.53; Co -2.50 1.91 -1.62; Co 2.51 1.91 -1.62; Co 0.00 1.01 -3.84"}, "saddle of the descent by a hop": {"energy_over_the_terrace_site_eV": 0.492, "nearest_neighbours_A": "2 Co at 2.38", "distance_beyond_the_edge's_row_A": 1.01, "height_over_the_edge's_row_A": 1.7, "most_displaced_atom_of_the_slab": "Co, by 0.05 Å", "adatom's_Bader_charge_e": 0.4, "adatom's_Hirshfeld_moment_muB_along_the_top_layer's": -4.38, "change_in_the_work_function_eV": -0.48, "adatom's_rough_share_of_the_motion_along_the_path": 0.99, "atoms_around_the_adatom_A": "Cr 0.00 0.00 0.00; Co -1.31 -0.60 -1.89; Co 1.31 -0.60 -1.89; Co 0.00 -2.66 -2.29; Co 0.00 0.65 -3.53; Co -3.77 -0.58 -1.88"}, "saddle of the descent by exchange": {"energy_over_the_terrace_site_eV": 0.406, "nearest_neighbours_A": "1 Co at 2.39, 2 Co at 2.43, 2 Co at 2.85", "distance_beyond_the_edge's_row_A": -0.61, "height_over_the_edge's_row_A": 1.39, "most_displaced_atom_of_the_slab": "Co, by 1.24 Å, with its neighbours 2 Co at 2.29, 1 Cr at 2.39, 1 Co at 2.49, 1 Co at 2.73 Å", "adatom's_Bader_charge_e": 0.45, "adatom's_Hirshfeld_moment_muB_along_the_top_layer's": -3.87, "change_in_the_work_function_eV": -0.21, "adatom's_rough_share_of_the_motion_along_the_path": 0.47, "atoms_around_the_adatom_A": "Cr 0.00 0.00 0.00; Co 0.00 2.14 -1.07; Co 1.29 -1.22 -1.65; Co -1.29 -1.22 -1.65; Co 2.43 0.90 -1.19; Co -2.43 0.90 -1.19; Co 0.00 0.03 -3.32; Co 1.29 2.17 -2.96; Co -1.29 2.17 -2.96; Co 0.00 -3.29 -2.13"}, "site at the step's foot": {"energy_over_the_terrace_site_eV": -0.516, "nearest_neighbours_A": "3 Co at 2.52, 2 Co at 2.62", "distance_beyond_the_edge's_row_A": 2.32, "height_over_the_edge's_row_A": 0.09, "most_displaced_atom_of_the_slab": "Co, by 0.05 Å", "adatom's_Bader_charge_e": 0.53, "adatom's_Hirshfeld_moment_muB_along_the_top_layer's": -3.94, "change_in_the_work_function_eV": -0.2, "atoms_around_the_adatom_A": "Cr 0.00 0.00 0.00; Co 0.00 -1.01 -2.31; Co -1.28 1.13 -1.86; Co 1.28 1.13 -1.86; Co -1.26 -2.22 -0.60; Co 1.26 -2.22 -0.60; Co 0.00 3.19 -1.35; Co -2.51 -0.99 -2.26; Co 2.52 -0.99 -2.25; Co 0.00 0.85 -3.94"}, "saddle along the step's foot": {"energy_over_the_terrace_site_eV": -0.386, "nearest_neighbours_A": "1 Co at 2.32, 1 Co at 2.39, 2 Co at 2.72", "distance_beyond_the_edge's_row_A": 2.26, "height_over_the_edge's_row_A": 0.1, "most_displaced_atom_of_the_slab": "Co, by 0.14 Å", "adatom's_Bader_charge_e": 0.57, "adatom's_Hirshfeld_moment_muB_along_the_top_layer's": -3.94, "change_in_the_work_function_eV": -0.2, "adatom's_rough_share_of_the_motion_along_the_path": 0.95, "atoms_around_the_adatom_A": "Cr 0.00 0.00 0.00; Co 0.00 1.25 -1.96; Co 0.00 -2.31 -0.61; Co -1.24 -0.93 -2.24; Co 1.24 -0.93 -2.24; Co -2.50 1.17 -1.80; Co 2.50 1.17 -1.80; Co -2.50 -2.14 -0.58; Co 2.50 -2.14 -0.58; Co -1.26 3.29 -1.37; Co 1.26 3.29 -1.37; Co 0.00 -3.11 -2.82"}}, "clean_surface": {"work_function_eV": {"RPBE": 4.44, "r²SCAN+rVV10": 4.71}, "largest_Hirshfeld_moment_of_an_atom_muB": {"RPBE": 1.9, "r²SCAN+rVV10": 2.01}}, "free_atom": {"moment_muB": {"RPBE": 6.0, "r²SCAN+rVV10": 6.0}}, "notes_on_the_results": {"doubts": ["The search in RPBE and r²SCAN+rVV10 ended with a site or path that DFT hadn't converged and that might change a barrier.", "In RPBE the routes are those of an earlier round of the search. The last round's corrected potential lost one of them, or put its site or top at a point that DFT hadn't converged, within 0.1 eV.", "The separate search in r²SCAN+rVV10 gave a lower barrier for descending by exchange. Its saddle isn't quite RPBE's, so the difference may be a missed path's, and not the functional's."]}, "run_times": ["r²SCAN+rVV10 relaxation of a bulk metal in the DFT code (2 atoms): 14 s on 8 vCPUs (AMD EPYC).", "r²SCAN+rVV10 relaxation of a clean slab (108 atoms): 947 s on 16 vCPUs (AMD EPYC).", "RPBE relaxation of a bulk metal in the DFT code (2 atoms): 13 s on 8 vCPUs (AMD EPYC).", "RPBE relaxation of a clean slab, 2 runs (108 atoms): 73 to 461 s each on 16 vCPUs (AMD EPYC).", "search for sites and paths on the learned potential PET-OMat-S v1.0.0 (109 atoms): 425 s on 8 vCPUs (AMD EPYC).", "RPBE single points that steer the search in the DFT code, 12 runs (109 atoms): 18 to 37 s each on one H100.", "search for sites and paths on the learned potential PET-OMat-S v1.0.0, corrected to the DFT points so far, 15 runs (109 atoms): 417 to 4,264 s each on 8 vCPUs (AMD EPYC, Intel Xeon).", "RPBE points that settle a minimum, and its search for lower states, in the DFT code, 9 runs (109 atoms): 53 to 116 s each on one H100.", "RPBE points that settle a saddle, and its search for lower states, in the DFT code, 16 runs (109 atoms): 47 to 239 s each on one H100.", "search for sites and paths on the learned potential PET-OMat-S v1.0.0, corrected to the DFT points so far, 2 runs (109 atoms): 1,064 to 3,548 s each on 16 vCPUs (AMD EPYC).", "RPBE single point of a clean slab, with the search for lower states, in the DFT code (108 atoms): 435 s on 16 vCPUs (AMD EPYC).", "RPBE states of a free atom in the DFT code (1 atoms): 10 s on 8 vCPUs (AMD EPYC).", "RPBE single points for the adatom's vibrations in the DFT code, 6 runs (109 atoms): 35 to 51 s each on one H100.", "r²SCAN+rVV10 single point of a clean slab, with the search for lower states, in the DFT code (108 atoms): 1,013 s on 16 vCPUs (AMD EPYC).", "r²SCAN+rVV10 states of a free atom in the DFT code (1 atoms): 31 s on 8 vCPUs (AMD EPYC).", "r²SCAN+rVV10 points that settle a minimum, and its search for lower states, in the DFT code, 8 runs (109 atoms): 67 to 245 s each on one H100.", "r²SCAN+rVV10 points that settle a saddle, and its search for lower states, in the DFT code, 12 runs (109 atoms): 70 to 552 s each on one H100.", "r²SCAN+rVV10 single points that steer the search in the DFT code, 9 runs (109 atoms): 28 to 56 s each on one H100."]}